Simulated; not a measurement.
{"formula": "Mg4PbSi", "space_group": "P4/mmm", "property": "relaxed structure and formation energy", "method": {"name": "r²SCAN", "program": "dft", "known_error": "On alloys and other crystals with few anions or none in our tests, it missed measured formation enthalpies by 0.05 eV per atom and volumes by 1.5% on average. Its competing phases and elements may have used any of our builds. Put on one zero, their energies agreed within 0.13 meV per atom in nine of ten, but about one magnetic run in fifty ended in another state."}, "notes": ["A learned potential took the relaxation's first steps, and DFT finished it. No distortion of lower symmetry was looked for, except any that an order of spins or orbitals brings, so the crystal may be unstable against one.", "The values with spin–orbit coupling rest on a further run, with no atom moved. All the others leave it out.", "The hull is built from a list of measured and predicted phases of these elements, in the same method. Most of those were relaxed by a learned potential and then loosely by DFT, which in a few left the potential's cell as it was.", "Without spin–orbit coupling, which lowers free atoms of Tl, Pb, Bi and Po, the cohesive energy is too high.", "The formation energy is relative to hcp Mg, fcc Pb and diamond Si."], "caution": "Some of these results are doubtful; see the notes after them.", "values": {"formation_energy_eV_per_atom": -0.164, "energy_above_hull_meV_per_atom": 24, "cohesive_energy_eV_per_atom": 2.55, "band_gap_eV": 0.0, "states_at_fermi_level_per_eV_per_atom": 0.02, "unenhanced_sommerfeld_coefficient_mJ_per_K2_per_mol_of_atoms": 0.05, "density_g_per_cm3": 3.87, "volume_Å3_per_atom": 23.78, "magnetic_order": "none", "formation_energy_with_spin_orbit_eV_per_atom": -0.174, "band_gap_with_spin_orbit_eV": 0.0, "states_at_fermi_level_with_spin_orbit_per_eV_per_atom": 0.04, "dimensions_of_bonding": 3, "is_polar": false, "nearest_neighbours_Å": {"Mg–Si": 2.8, "Mg–Pb": 2.9}, "neighbours": {"Mg": "2 Si at 2.80 Å, 2 Pb at 2.90 Å and 6 Mg (1 at 3.15, 4 at 3.28 and 1 at 3.48 Å)", "Pb": "8 Mg at 2.90 Å [cube]", "Si": "8 Mg at 2.80 Å [cube]"}, "lowest_mixture_of_other_formulas": [{"formula": "Mg2Pb", "space_group": "Fm-3m", "share_of_atoms": 0.5, "formation_energy_eV_per_atom": -0.173, "structure_is_from": "the Materials Project"}, {"formula": "Mg2Si", "space_group": "Fm-3m", "share_of_atoms": 0.5, "formation_energy_eV_per_atom": -0.204, "structure_is_from": "the Materials Project"}], "energy_above_that_mixture_meV_per_atom": 24}, "structure": {"cell": {"a": 4.641, "c": 6.623}, "sites": [["Mg", "4i", 0, 0.5, 0.2624], ["Pb", "1a", 0, 0, 0], ["Si", "1d", 0.5, 0.5, 0.5]], "relaxed_in": "r²SCAN", "before_relaxation": {"source": "a calculated one from the Open Quantum Materials Database", "space_group": "P4/mmm", "cell": {"a": 4.659, "c": 6.683}, "sites": [["Mg", "4i", 0, 0.5, 0.2646], ["Pb", "1a", 0, 0, 0], ["Si", "1d", 0.5, 0.5, 0.5]]}}, "notes_on_the_results": {"notes": ["The states at the Fermi level are averaged over about 0.1 eV. Its bands overlap so little that this average may be what gives it most of them, so they and the Sommerfeld coefficient are only rough.", "Another structure of this formula, one built by analogy with a form of Mg₄GeSi, in space group R-3m, lies 1 meV per atom above the crystal, which counts as a tie, and has nearly the same volume.", "No moments survive from a start with parallel spins.", "It has no gap, as the valence and conduction bands overlap, by at least 0.09 eV.", "With spin–orbit coupling it has no gap, as the valence and conduction bands overlap by at least 0.36 eV. Without it there is none, as they overlap by at least 0.09 eV. The two overlaps come from different k-points, so a change in them needn't all be the coupling's.", "Its bands, in r²SCAN, touch or overlap only slightly, and that functional can close a real gap."]}, "run_times": {"relaxation_and_ground_state": ["The learned potential PET-MAD, first guess at the structure, which DFT may not use (6 atoms): 11 s on 4 vCPUs (AMD EPYC).", "r²SCAN single point, 4 runs (6 atoms): from 8 s (640 k-points) to 12 s (64 k-points, spin-polarised) on 4 vCPUs (Intel Xeon), summing to 36 s.", "r²SCAN relaxation (6 atoms, 256 k-points, 5 steps): 17 s on 4 vCPUs (Intel Xeon).", "r²SCAN single point with band energies, 2 runs (6 atoms, 294 k-points): 10 s (bands at 13 k-points) and 18 s (bands at 157 k-points) on 4 vCPUs (Intel Xeon).", "r²SCAN single point with band energies (6 atoms, 294 k-points, bands at 481 k-points): 7 s on 16 vCPUs (Intel Xeon).", "r²SCAN single point with density of states (6 atoms, 245 k-points, 1,960-point k-mesh for the density of states): 10 s on 4 vCPUs (Intel Xeon).", "r²SCAN+SOC single point with density of states (6 atoms, 245 k-points, 1,960-point k-mesh for the density of states): 13 s on 16 vCPUs (Intel Xeon).", "r²SCAN+SOC single point with band energies (6 atoms, 245 k-points, bands at 10 k-points): 18 s on 4 vCPUs (Intel Xeon).", "Together these used 13 vCPU-minutes."]}}